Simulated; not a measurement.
{"formula": "C11H17ClO2", "space_group": "P-1", "property": "orbital make-up of the electronic states", "method": {"name": "r²SCAN+rVV10, with Löwdin's projections of the states", "program": "our DFT code", "known_error": "In our tests on 61 crystals, our DFT code and VASP agreed within 0.05 eV on a centre and 1 point on a share nine times in ten, but another choice of orbitals often changes a share by 10 to 60% of itself, and typically moves a centre by 0.1 eV, or by 0.3 for an early metal's d and 0.7 for a metal's p."}, "notes": ["Our DFT code projects the states on free atoms' orbitals, made orthogonal by Löwdin's method, and our own script averages over energy, so counts and shares are approximate.", "A shell's centre is the mean energy of the middle 80% of its filled states, over all its element's atoms, and its marks are the means around their 10% and 90% points. Its count includes its share of the bonds, so a formally empty shell has one too.", "What a shell has below the lowest energy that is counted, as in the 2s bands of N, O and F, is left out, so its count can be short.", "Energies are from the valence-band top, and states are counted down to −12 eV. A shell may have gaps between its marks, so its centre is a mean and needn't be a level. Weight in a distant band can pull a mark far out, and the centre too.", "The shares of the highest filled and the lowest empty state are means over any states that are degenerate with them. Those within 0.3 eV can differ, since a flatter band nearby can outweigh that state.", "The rest of the states lies in shells that aren't named, such as most elements' outer s, or in no orbital, as between the atoms.", "The remaining notes are on the crystal's structure and ground state.", "In a crystal of molecules, the gap in r²SCAN+rVV10 was typically 35 to 45% narrower than by G₀W₀ in our tests."], "caution": "The crystal's structure or ground state is in some doubt; see the notes after the results.", "values": {"filled_shells": {"C 2p": {"electrons_per_atom": 2.9, "centre_eV": -4.62, "lower_mark_eV": -8.8, "upper_mark_eV": -1.6}, "H 1s": {"electrons_per_atom": 0.7, "centre_eV": -5.02, "lower_mark_eV": -9.6, "upper_mark_eV": -2.1}, "O 2p": {"electrons_per_atom": 4.7, "centre_eV": -3.95, "lower_mark_eV": -8.5, "upper_mark_eV": -0.9}, "Cl 3p": {"electrons_per_atom": 5.1, "centre_eV": -3.01, "lower_mark_eV": -6.3, "upper_mark_eV": -1.2}}, "shares_within_0.3_eV_of_the_valence_band_top_percent": {"C 2p": 57, "O 2p": 23, "Cl 3p": 13, "H 1s": 5, "the rest": 2}, "shares_within_0.3_eV_of_the_conduction_band_bottom_percent": {"C 2p": 70, "H 1s": 10, "Cl 3p": 4, "O 2p": 1, "the rest": 15}, "shares_of_the_highest_filled_state_percent": {"C 2p": 60, "O 2p": 21, "Cl 3p": 13, "H 1s": 4, "the rest": 2}, "shares_of_the_lowest_empty_state_percent": {"C 2p": 64, "H 1s": 11, "Cl 3p": 5, "O 2p": 1, "the rest": 19}}, "structure": {"cell": {"a": 5.982, "b": 6.762, "c": 13.295, "alpha": 77.88, "beta": 80.29, "gamma": 85.09}, "sites": [["C", "2i", 0.1176, 0.3066, 0.2051], ["C", "2i", 0.0467, 0.2783, 0.8347], ["C", "2i", 0.1589, 0.18, 0.6239], ["C", "2i", 0.0966, 0.3944, 0.6428], ["C", "2i", 0.1264, 0.658, 0.1009], ["C", "2i", 0.2122, 0.4441, 0.1026], ["C", "2i", 0.1763, 0.4193, 0.7451], ["C", "2i", 0.1322, 0.6385, 0.7605], ["C", "2i", 0.4138, 0.1366, 0.61], ["C", "2i", 0.4334, 0.3656, 0.7353], ["C", "2i", 0.5018, 0.1582, 0.7084], ["H", "2i", 0.0589, 0.928, 0.4449], ["H", "2i", 0.1403, 0.1496, 0.1947], ["H", "2i", 0.0785, 0.0717, 0.6905], ["H", "2i", 0.0937, 0.1177, 0.8467], ["H", "2i", 0.0885, 0.5799, 0.3492], ["H", "2i", 0.2174, 0.3184, 0.2654], ["H", "2i", 0.1642, 0.3939, 0.0361], ["H", "2i", 0.0851, 0.6314, 0.5301], ["H", "2i", 0.2305, 0.6593, 0.8198], ["H", "2i", 0.199, 0.7387, 0.6878], ["H", "2i", 0.3977, 0.4346, 0.0905], ["H", "2i", 0.4533, 0.984, 0.5943], ["H", "2i", 0.4387, 0.0374, 0.7734], ["H", "2i", 0.313, 0.8634, 0.3017], ["H", "2i", 0.4922, 0.2447, 0.5426], ["H", "2i", 0.4833, 0.518, 0.3268], ["H", "2i", 0.4911, 0.375, 0.8078], ["O", "2i", 0.0714, 0.1546, 0.5327], ["O", "2i", 0.2011, 0.5324, 0.5558], ["Cl", "2i", 0.2735, 0.8371, 1.0025]], "relaxed_in": "r²SCAN+rVV10", "starting_structure": "a measured one from the Crystallography Open Database"}, "ground_state": {"method": "r²SCAN+rVV10", "program": "our DFT code", "energy_above_hull_meV_per_atom": 142, "magnetic_order": "none"}, "notes_on_the_results": {"notes": ["The remaining notes are on the crystal's structure and ground state.", "The crystal's relaxation moved far from the starting structure.", "Its cell's b ends 6% shorter than in the measured structure from which it began. The calculation leaves out thermal and zero-point expansion."]}, "run_times": {"this_property": ["Our DFT code, r²SCAN+rVV10 single point with density of states (62 atoms, 60 k-points, 450-point k-mesh for the density of states): 3.2 min on 16 vCPUs (Intel Xeon)."]}}